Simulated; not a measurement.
{"series": "addition to dangling bonds, as the reaction changes (crystal: Si; face: (001)-2×1; cover of the other sites: H; at the two atoms of one dimer (bare Si and bare Si))", "what_changes": "the reaction", "about": "These values are gathered from the members' own records, and the series may have further members that aren't given here. A pair of members is compared in the methods that have both. The methods disagree on it if two put it in opposite orders, each by more than any stated margin, and it's otherwise too close to tell if one is within that margin. Signs are counted likewise. A percentage is null where the mean size is within the margin. Agreement between methods doesn't show that they're right.", "quantities": [{"quantity": "the largest rise on the whole way from the reactants to the products, any desorption included, in eV", "methods_and_checks": ["Plane-wave PAW DFT on slabs in the DFT code, with no zero-point terms. A learned potential proposed the structures, r²SCAN+rVV10 converged them, and any other method is a single point on those. This sort of step missed our check against measurements. Against the measured activation energy of acetylene's sticking on Si(001), with zero-point terms added and the lowest of our mechanisms, r²SCAN+rVV10 was 0.50 eV too low (311% of its size). On the same structures the error was 0.48 eV (302%) in HSE06-D3(BJ), 0.41 eV (255%) in rev-vdW-DF2, 0.01 eV (6%) in RPBE. An apparent activation energy of sticking is only a rough measure of the saddle's energy from the gas. RPBE has no dispersion term, so can put a state that dispersion binds, as it does a large adsorbed molecule, far too high. The methods' agreement is therefore also counted without it. A value “on a cluster” is a hybrid's on the slab, corrected to the named method on a cluster that is cut from it, and so isn't independent of that hybrid's."], "members": [{"member": "C₂H₂(g) → C₂H₂*", "note": "A path with no barrier was found. The rise from the adsorbed complex is unknown."}, {"member": "C₂H₄(g) → C₂H₄*", "r²SCAN+rVV10": 0.07, "CCSD(T) on a cluster": 0.16, "HSE06-D3(BJ)": 0.09, "rev-vdW-DF2": 0.1, "RPBE": 0.04, "ωB97M-V on a cluster": 0.19}, {"member": "GeCl₂(g) → GeCl₂*", "note": "Its value was withheld."}, {"member": "GeH₂(g) → GeH₂*", "note": "A path with no barrier was found. The rise from the adsorbed complex is unknown."}, {"member": "SiCl₂(g) → SiCl₂*", "note": "Its value was withheld."}, {"member": "SiHCl(g) → SiHCl*", "note": "A path with no barrier was found. The rise from the adsorbed complex is unknown."}, {"member": "SiH₂(g) → SiH₂*", "note": "No saddle was found. Its own record lists a doubt.", "r²SCAN+rVV10": 0.0}]}, {"quantity": "the saddle's energy from the gas, in eV", "methods_and_checks": ["Plane-wave PAW DFT on slabs in the DFT code, with no zero-point terms. A learned potential proposed the structures, r²SCAN+rVV10 converged them, and any other method is a single point on those. This sort of step missed our check against measurements. Against the measured activation energy of acetylene's sticking on Si(001), with zero-point terms added and the lowest of our mechanisms, r²SCAN+rVV10 was 0.50 eV too low (311% of its size). On the same structures the error was 0.48 eV (302%) in HSE06-D3(BJ), 0.41 eV (255%) in rev-vdW-DF2, 0.01 eV (6%) in RPBE. An apparent activation energy of sticking is only a rough measure of the saddle's energy from the gas. RPBE has no dispersion term, so can put a state that dispersion binds, as it does a large adsorbed molecule, far too high. The methods' agreement is therefore also counted without it. A value “on a cluster” is a hybrid's on the slab, corrected to the named method on a cluster that is cut from it, and so isn't independent of that hybrid's."], "members": [{"member": "C₂H₂(g) → C₂H₂*", "note": "A path with no barrier was found."}, {"member": "C₂H₄(g) → C₂H₄*", "r²SCAN+rVV10": -0.6, "CCSD(T) on a cluster": -0.34, "HSE06-D3(BJ)": -0.6, "rev-vdW-DF2": -0.52, "RPBE": -0.04, "ωB97M-V on a cluster": -0.47}, {"member": "GeCl₂(g) → GeCl₂*", "note": "Its own record lists a doubt. In its adsorbed state a bond of the gas is already over 20% longer.", "r²SCAN+rVV10": -1.02, "HSE06-D3(BJ)": -1.04, "rev-vdW-DF2": -0.85, "RPBE": -0.25, "ωB97M-V on a cluster": -0.81}, {"member": "GeH₂(g) → GeH₂*", "note": "A path with no barrier was found."}, {"member": "SiCl₂(g) → SiCl₂*", "note": "Its own record lists a doubt. In its adsorbed state a bond of the gas is already over 20% longer.", "r²SCAN+rVV10": -1.33, "CCSD(T) on a cluster": -1.04, "HSE06-D3(BJ)": -1.36, "rev-vdW-DF2": -1.12, "RPBE": -0.57, "ωB97M-V on a cluster": -1.01}, {"member": "SiHCl(g) → SiHCl*", "note": "A path with no barrier was found."}, {"member": "SiH₂(g) → SiH₂*", "note": "A path with no barrier was found."}], "agreement": {"margin": 0.03, "all methods but CCSD(T) on a cluster and RPBE and ωB97M-V on a cluster": {"on_each_member's_sign": {"agree": 3, "disagree": 0}, "on_each_pair's_order": {"agree": 3, "disagree": 0}}, "all methods": {"on_each_member's_sign": {"agree": 3, "disagree": 0}, "on_each_pair's_order": {"agree": 3, "disagree": 0}}, "HSE06-D3(BJ) against r²SCAN+rVV10": {"on_each_member's_sign": {"agree": 3, "disagree": 0}, "on_each_pair's_order": {"agree": 3, "disagree": 0}, "mean_difference": -0.0167, "mean_absolute_difference_as_percent_of_the_mean_size": 1.7, "mean_absolute_difference_in_changes_between_members_as_percent_of_their_mean_size": 4.1}, "rev-vdW-DF2 against r²SCAN+rVV10": {"on_each_member's_sign": {"agree": 3, "disagree": 0}, "on_each_pair's_order": {"agree": 3, "disagree": 0}, "mean_difference": 0.153, "mean_absolute_difference_as_percent_of_the_mean_size": 15.6, "mean_absolute_difference_in_changes_between_members_as_percent_of_their_mean_size": 17.8}, "RPBE against r²SCAN+rVV10": {"on_each_member's_sign": {"agree": 3, "disagree": 0}, "on_each_pair's_order": {"agree": 3, "disagree": 0}, "mean_difference": 0.697, "mean_absolute_difference_as_percent_of_the_mean_size": 70.8, "mean_absolute_difference_in_changes_between_members_as_percent_of_their_mean_size": 28.8}, "ωB97M-V on a cluster against r²SCAN+rVV10": {"on_each_member's_sign": {"agree": 3, "disagree": 0}, "on_each_pair's_order": {"agree": 3, "disagree": 0}, "mean_difference": 0.22, "mean_absolute_difference_as_percent_of_the_mean_size": 22.4, "mean_absolute_difference_in_changes_between_members_as_percent_of_their_mean_size": 26.0}, "CCSD(T) on a cluster against r²SCAN+rVV10": {"on_each_member's_sign": {"agree": 2, "disagree": 0}, "on_each_pair's_order": {"agree": 1, "disagree": 0}, "mean_difference": 0.275, "mean_absolute_difference_as_percent_of_the_mean_size": 28.5, "mean_absolute_difference_in_changes_between_members_as_percent_of_their_mean_size": 4.1}}}, {"quantity": "the adsorption energy, in eV", "methods_and_checks": ["Plane-wave PAW DFT on slabs in the DFT code, with no zero-point terms. A learned potential proposed the structures, r²SCAN+rVV10 converged them, and any other method is a single point on those. This sort of step missed our check against measurements. Against the measured activation energy of acetylene's sticking on Si(001), with zero-point terms added and the lowest of our mechanisms, r²SCAN+rVV10 was 0.50 eV too low (311% of its size). On the same structures the error was 0.48 eV (302%) in HSE06-D3(BJ), 0.41 eV (255%) in rev-vdW-DF2, 0.01 eV (6%) in RPBE. An apparent activation energy of sticking is only a rough measure of the saddle's energy from the gas. RPBE has no dispersion term, so can put a state that dispersion binds, as it does a large adsorbed molecule, far too high. The methods' agreement is therefore also counted without it. A value “on a cluster” is a hybrid's on the slab, corrected to the named method on a cluster that is cut from it, and so isn't independent of that hybrid's."], "members": [{"member": "C₂H₂(g) → C₂H₂*", "r²SCAN+rVV10": -0.51, "CCSD(T) on a cluster": -0.28, "HSE06-D3(BJ)": -0.54, "rev-vdW-DF2": -0.46, "RPBE": -0.04, "ωB97M-V on a cluster": -0.46}, {"member": "C₂H₄(g) → C₂H₄*", "r²SCAN+rVV10": -0.67, "CCSD(T) on a cluster": -0.5, "HSE06-D3(BJ)": -0.7, "rev-vdW-DF2": -0.61, "RPBE": -0.08, "ωB97M-V on a cluster": -0.66}, {"member": "GeCl₂(g) → GeCl₂*", "note": "The gas was only found bound by one of the step's own new bonds."}, {"member": "GeH₂(g) → GeH₂*", "note": "The gas was only found bound by one of the step's own new bonds."}, {"member": "SiCl₂(g) → SiCl₂*", "note": "The gas was only found bound by one of the step's own new bonds."}, {"member": "SiHCl(g) → SiHCl*", "note": "The gas was only found bound by one of the step's own new bonds."}], "agreement": {"margin": 0.03, "all methods but CCSD(T) on a cluster and RPBE and ωB97M-V on a cluster": {"on_each_member's_sign": {"agree": 2, "disagree": 0}, "on_each_pair's_order": {"agree": 1, "disagree": 0}}, "all methods": {"on_each_member's_sign": {"agree": 2, "disagree": 0}, "on_each_pair's_order": {"agree": 1, "disagree": 0}}, "HSE06-D3(BJ) against r²SCAN+rVV10": {"on_each_member's_sign": {"agree": 2, "disagree": 0}, "on_each_pair's_order": {"agree": 1, "disagree": 0}, "mean_difference": -0.03, "mean_absolute_difference_as_percent_of_the_mean_size": 5.1, "mean_absolute_difference_in_changes_between_members_as_percent_of_their_mean_size": 0.0}, "rev-vdW-DF2 against r²SCAN+rVV10": {"on_each_member's_sign": {"agree": 2, "disagree": 0}, "on_each_pair's_order": {"agree": 1, "disagree": 0}, "mean_difference": 0.055, "mean_absolute_difference_as_percent_of_the_mean_size": 9.3, "mean_absolute_difference_in_changes_between_members_as_percent_of_their_mean_size": 6.3}, "CCSD(T) on a cluster against r²SCAN+rVV10": {"on_each_member's_sign": {"agree": 2, "disagree": 0}, "on_each_pair's_order": {"agree": 1, "disagree": 0}, "mean_difference": 0.2, "mean_absolute_difference_as_percent_of_the_mean_size": 33.9, "mean_absolute_difference_in_changes_between_members_as_percent_of_their_mean_size": 37.5}, "RPBE against r²SCAN+rVV10": {"on_each_member's_sign": {"agree": 2, "disagree": 0}, "on_each_pair's_order": {"agree": 1, "disagree": 0}, "mean_difference": 0.53, "mean_absolute_difference_as_percent_of_the_mean_size": 89.8, "mean_absolute_difference_in_changes_between_members_as_percent_of_their_mean_size": 75.0}, "ωB97M-V on a cluster against r²SCAN+rVV10": {"on_each_member's_sign": {"agree": 2, "disagree": 0}, "on_each_pair's_order": {"agree": 1, "disagree": 0}, "mean_difference": 0.03, "mean_absolute_difference_as_percent_of_the_mean_size": 5.1, "mean_absolute_difference_in_changes_between_members_as_percent_of_their_mean_size": 25.0}}}, {"quantity": "the reaction energy, in eV", "methods_and_checks": ["Plane-wave PAW DFT on slabs in the DFT code, with no zero-point terms. A learned potential proposed the structures, r²SCAN+rVV10 converged them, and any other method is a single point on those. This sort of step missed our check against measurements. Against the measured activation energy of acetylene's sticking on Si(001), with zero-point terms added and the lowest of our mechanisms, r²SCAN+rVV10 was 0.50 eV too low (311% of its size). On the same structures the error was 0.48 eV (302%) in HSE06-D3(BJ), 0.41 eV (255%) in rev-vdW-DF2, 0.01 eV (6%) in RPBE. An apparent activation energy of sticking is only a rough measure of the saddle's energy from the gas. RPBE has no dispersion term, so can put a state that dispersion binds, as it does a large adsorbed molecule, far too high. The methods' agreement is therefore also counted without it. A value “on a cluster” is a hybrid's on the slab, corrected to the named method on a cluster that is cut from it, and so isn't independent of that hybrid's."], "members": [{"member": "C₂H₂(g) → C₂H₂*", "r²SCAN+rVV10": -3.14, "CCSD(T) on a cluster": -2.94, "HSE06-D3(BJ)": -3.2, "rev-vdW-DF2": -2.88, "RPBE": -2.48, "ωB97M-V on a cluster": -3.08}, {"member": "C₂H₄(g) → C₂H₄*", "r²SCAN+rVV10": -2.42, "CCSD(T) on a cluster": -2.28, "HSE06-D3(BJ)": -2.47, "rev-vdW-DF2": -2.17, "RPBE": -1.71, "ωB97M-V on a cluster": -2.44}, {"member": "GeCl₂(g) → GeCl₂*", "note": "Its own record lists a doubt. In its adsorbed state a bond of the gas is already over 20% longer.", "r²SCAN+rVV10": -1.91, "HSE06-D3(BJ)": -1.95, "rev-vdW-DF2": -1.49, "RPBE": -0.94, "ωB97M-V on a cluster": -1.65}, {"member": "GeH₂(g) → GeH₂*", "r²SCAN+rVV10": -3.23, "CCSD(T) on a cluster": -2.99, "HSE06-D3(BJ)": -3.18, "rev-vdW-DF2": -2.78, "RPBE": -2.4, "ωB97M-V on a cluster": -2.91}, {"member": "SiCl₂(g) → SiCl₂*", "note": "Its own record lists a doubt. In its adsorbed state a bond of the gas is already over 20% longer.", "r²SCAN+rVV10": -2.84, "CCSD(T) on a cluster": -2.63, "HSE06-D3(BJ)": -2.86, "rev-vdW-DF2": -2.38, "RPBE": -1.85, "ωB97M-V on a cluster": -2.49}, {"member": "SiHCl(g) → SiHCl*", "r²SCAN+rVV10": -3.39, "CCSD(T) on a cluster": -3.11, "HSE06-D3(BJ)": -3.37, "rev-vdW-DF2": -2.93, "RPBE": -2.53, "ωB97M-V on a cluster": -3.02}, {"member": "SiH₂(g) → SiH₂*", "note": "Its own record lists a doubt.", "r²SCAN+rVV10": -3.85, "CCSD(T) on a cluster": -3.52, "HSE06-D3(BJ)": -3.81, "rev-vdW-DF2": -3.43, "RPBE": -3.12, "ωB97M-V on a cluster": -3.47}], "agreement": {"margin": 0.03, "all methods but CCSD(T) on a cluster and RPBE and ωB97M-V on a cluster": {"on_each_member's_sign": {"agree": 7, "disagree": 0}, "on_each_pair's_order": {"agree": 20, "disagree": 1}}, "all methods": {"on_each_member's_sign": {"agree": 7, "disagree": 0}, "on_each_pair's_order": {"agree": 19, "disagree": 2}}, "HSE06-D3(BJ) against r²SCAN+rVV10": {"on_each_member's_sign": {"agree": 7, "disagree": 0}, "on_each_pair's_order": {"agree": 20, "disagree": 0, "too_close_to_tell": 1}, "mean_difference": -0.00857, "mean_absolute_difference_as_percent_of_the_mean_size": 1.3, "mean_absolute_difference_in_changes_between_members_as_percent_of_their_mean_size": 7.0}, "rev-vdW-DF2 against r²SCAN+rVV10": {"on_each_member's_sign": {"agree": 7, "disagree": 0}, "on_each_pair's_order": {"agree": 20, "disagree": 1}, "mean_difference": 0.389, "mean_absolute_difference_as_percent_of_the_mean_size": 13.1, "mean_absolute_difference_in_changes_between_members_as_percent_of_their_mean_size": 13.0}, "RPBE against r²SCAN+rVV10": {"on_each_member's_sign": {"agree": 7, "disagree": 0}, "on_each_pair's_order": {"agree": 20, "disagree": 1}, "mean_difference": 0.821, "mean_absolute_difference_as_percent_of_the_mean_size": 27.7, "mean_absolute_difference_in_changes_between_members_as_percent_of_their_mean_size": 20.1}, "ωB97M-V on a cluster against r²SCAN+rVV10": {"on_each_member's_sign": {"agree": 7, "disagree": 0}, "on_each_pair's_order": {"agree": 19, "disagree": 2}, "mean_difference": 0.246, "mean_absolute_difference_as_percent_of_the_mean_size": 8.5, "mean_absolute_difference_in_changes_between_members_as_percent_of_their_mean_size": 23.4}, "CCSD(T) on a cluster against r²SCAN+rVV10": {"on_each_member's_sign": {"agree": 6, "disagree": 0}, "on_each_pair's_order": {"agree": 15, "disagree": 0}, "mean_difference": 0.233, "mean_absolute_difference_as_percent_of_the_mean_size": 7.4, "mean_absolute_difference_in_changes_between_members_as_percent_of_their_mean_size": 13.7}}}]}